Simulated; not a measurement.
{"formula": "SrCa2SnH2", "space_group": "Cmcm", "property": "Bader charges", "method": {"name": "r²SCAN, with Bader's analysis of the density", "program": "our DFT code", "known_error": "In our tests on over 100 crystals, our DFT code's and VASP's mean charges of an element differed by 0.01 e in the median, and by about 0.3 e at most, in perchlorates, where our DFT code's match a calculation with all the electrons."}, "notes": ["A Bader charge is not an oxidation state: in a salt it's usually smaller, and in an alloy it also counts how the atoms share the space.", "Our own script averages the atoms' charges, and gives any maximum of the density on a bond between two like atoms of a non-metal or metalloid to those atoms.", "The values leave out spin–orbit coupling."], "caution": "The crystal's structure or ground state is in some doubt; see the notes after the results.", "structure": {"cell": {"a": 8.922, "b": 11.808, "c": 5.355}, "sites": [["Sr", "4c", 0, 0.1191, 0.25], ["Ca", "8g", 0.1996, 0.394, 0.25], ["Sn", "4c", 0, 0.6871, 0.25], ["H", "8e", 0.1595, 0, 0]], "relaxed_in": "r²SCAN", "starting_structure": "a calculated one from the Open Quantum Materials Database"}, "values": {"mean_charges_e": {"Sr": 1.37, "Ca": 1.37, "Sn": -2.54, "H": -0.79}, "mean_basin_volumes_Å3": {"Sr": 20.7, "Ca": 16.2, "Sn": 64.4, "H": 11.7}}, "ground_state": {"method": "r²SCAN", "program": "our DFT code", "energy_above_hull_meV_per_atom": 18, "magnetic_order": "none"}, "notes_on_the_results": {"notes": ["The remaining notes are on the crystal's structure and ground state.", "In r²SCAN, a gap as narrow as this crystal's is often half the real one, or less."]}, "run_times": {"this_property": ["Our DFT code, r²SCAN single point with Bader charges (12 atoms, 175 k-points): 21 s on 4 vCPUs (Intel Xeon)."]}}